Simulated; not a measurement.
{"formula": "TaV3Mn4", "space_group": "Pmmm", "property": "magnetic ground state among collinear orders", "method": {"name": "r²SCAN", "program": "dft", "known_error": "On metals of V to Ni other than oxides and halides in our tests, it told rightly whether a magnet has a net moment or is an antiferromagnet in 82 of 96, made strong magnets' net moments 14% too large on average, and gave moments to 13 of 22 that have no magnetic order. Its competing phases and elements may have used any of our builds. Put on one zero, their energies agreed within 0.13 meV per atom in nine of ten, but about one magnetic run in fifty ended in another state."}, "notes": ["The moments are spins alone, and a site's is that within a sphere whose radius is about 0.4 of its atom's shortest bond.", "A label such as V1 counts that element's sites, in the structure's order.", "The values with spin–orbit coupling rest on a further run, with no atom moved and the spins started along c. All the others leave it out.", "The polarisation is averaged over about 0.1 eV.", "Moments that are too large can reverse the polarisation's sign, as they do in iron.", "In our tests r²SCAN made most magnetic metals' net moments too large, a few by over half. A weak moment can be several times too large, and even a large one may not be real.", "r²SCAN's large moments on V made several metals' volumes over 5% too large in our tests."], "caution": "Some of these results are doubtful; see the notes after them.", "structure": {"cell": {"a": 3, "b": 4.239, "c": 8.547}, "sites": [["Ta", "1a", 0, 0, 0], ["V", "1c", 0, 0, 0.5], ["V", "2r", 0, 0.5, 0.2515], ["Mn", "1f", 0.5, 0.5, 0], ["Mn", "1h", 0.5, 0.5, 0.5], ["Mn", "2s", 0.5, 0, 0.2583]], "relaxed_in": "r²SCAN", "starting_structure": "a calculated one from the Alexandria database"}, "values": {"magnetic_order": "ferrimagnetic", "kind_of_order_is_decided_in_this_method": true, "net_moment_μB_per_formula_unit": 1.51, "magnetisation_T": 0.16, "site_moments_μB": {"Ta": -0.61, "V1": -1.92, "V2": -1.96, "Mn1": 1.92, "Mn2": 2.77, "Mn3": 2.51}, "spin_polarisation_at_fermi_level_percent": 26, "with_spin_orbit": {"sizes_of_spin_moments_μB": {"Ta": 0.6, "V": 1.95, "Mn": {"from": 2.01, "to": 2.8}}, "net_spin_moment_μB_per_formula_unit": 1.73}, "without_it_on_the_same_k_points": {"sizes_of_spin_moments_μB": {"Ta": 0.61, "V": 1.96, "Mn": {"from": 2.02, "to": 2.81}}, "net_spin_moment_μB_per_formula_unit": 1.69}, "list_of_orders": [{"order": "the ground state's order (spins opposed in all of the Mn3–V1 pairs at 2.55 Å)", "energy_meV_per_magnetic_atom": 0}, {"order": "no moments", "energy_meV_per_magnetic_atom": 152}]}, "ground_state": {"method": "r²SCAN", "program": "dft", "energy_above_hull_meV_per_atom": 57}, "notes_on_the_results": {"notes": ["By their coarse meshes of k-points, the list's energies can be several meV off.", "Spins are opposed in all of the Mn3–V1 pairs at 2.55 Å and in all of the Mn2–V1 pairs at 2.60 Å.", "This is the lowest state found from 59 collinear starts. The list's distances and energies, per V or Mn atom, are from rougher runs with fewer k-points, on the structure relaxed from parallel spins. Some spins of a parallel start turned over by themselves, so there is no relaxed parallel state to compare with."]}}